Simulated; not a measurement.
{"formula": "KNiRhF6", "space_group": "Imma", "property": "relaxed structure and formation energy", "method": {"name": "r²SCAN+U (U = 2.4 eV on Ni)", "program": "dft", "known_error": "On oxides and halides with a U in our tests, it missed measured formation enthalpies by 0.03 eV per atom and volumes by 1% on average. Its competing phases and elements may have used any of our builds. Put on one zero, their energies agreed within 0.13 meV per atom in nine of ten, but about one magnetic run in fifty ended in another state."}, "notes": ["A learned potential took the relaxation's first steps, and DFT finished it. No distortion of lower symmetry was looked for, except any that an order of spins or orbitals brings, so the crystal may be unstable against one.", "The hull is built from a list of measured and predicted phases of these elements, in the same method. Most of those were relaxed by a learned potential and then loosely by DFT, which in a few left the potential's cell as it was.", "The energies of the metals with a U, and of O₂, F₂ and Cl₂, each have a shift that is fitted to measured formation enthalpies.", "In our tests on fluorides of Cr and Co, the method favoured the metal's higher valence by about 0.2 eV per metal atom, which bears on the energy above the hull.", "A label such as F1 counts that element's sites, in the structure's order.", "The formation energy is relative to bcc K, Ni's fitted energy, fcc Rh and F₂'s fitted energy.", "Our list of phases has no other structure of this formula, so none was compared.", "In our tests on five chlorides and bromides, the gap in r²SCAN with a U was up to 1.5 eV too narrow. We have tested no fluoride, whose gap may be several eV too narrow.", "r²SCAN+U can choose the wrong magnetic order, or give one to a crystal that really has none."], "structure": {"cell": {"a": 7.209, "b": 7.201, "c": 10.357}, "sites": [["K", "4e", 0, 0.25, 0.5845], ["Ni", "4c", 0.25, 0.25, 0.25], ["Rh", "4a", 0, 0, 0], ["F", "4e", 0, 0.25, 0.3214], ["F", "4e", 0, 0.25, 0.9197], ["F", "16j", 0.2064, 0.0469, 0.1209]], "relaxed_in": "r²SCAN+U (U = 2.4 eV on Ni)", "before_relaxation": {"source": "a calculated one from the Alexandria database", "space_group": "Imma", "cell": {"a": 7.292, "b": 7.293, "c": 10.474}, "sites": [["K", "4e", 0, 0.25, 0.5893], ["Ni", "4c", 0.25, 0.25, 0.25], ["Rh", "4a", 0, 0, 0], ["F", "4e", 0, 0.25, 0.3212], ["F", "4e", 0, 0.25, 0.9194], ["F", "16j", 0.2075, 0.0455, 0.1216]]}}, "values": {"formation_energy_eV_per_atom": -2.282, "energy_above_hull_meV_per_atom": 16, "band_gap_eV": 1.9, "gap_is_direct": true, "least_direct_gap_eV": 1.9, "density_g_per_cm3": 3.89, "volume_Å3_per_atom": 14.93, "magnetic_order": "antiferromagnetic", "kind_of_order_is_decided_in_this_method": true, "net_moment_μB_per_formula_unit": 0.0, "dimensions_of_bonding": 3, "is_polar": false, "nearest_neighbours_Å": {"Ni–F": 1.95, "Rh–F": 1.97, "K–F": 2.72}, "neighbours": {"K": "10 F at 2.72 to 3.47 Å [2 more F at 3.60 Å]", "Ni": "6 F (2 at 1.95 and 4 at 2.01 Å) [NiF₆ octahedron, angles 84 to 96°]", "Rh": "6 F (4 at 1.97 and 2 at 1.98 Å) [RhF₆ octahedron, angles 82 to 98°]", "F1": "2 Ni at 1.95 Å (135° apart) and 1 K at 2.72 Å", "F2": "2 Rh at 1.98 Å (130° apart) and 1 K at 3.47 Å", "F3": "1 Rh at 1.97 Å, 1 Ni at 2.01 Å (Rh–F–Ni 132°) and 2 K at 3.03 and 3.34 Å"}, "shortest_distances_of_other_pairs_Å": {"Rh–Rh": 3.6, "Ni–Ni": 3.6, "Ni–Rh": 3.63, "K–Ni": 3.91}, "lowest_mixture_of_other_formulas": [{"formula": "KNiF3", "space_group": "Pm-3m", "share_of_atoms": 0.556, "formation_energy_eV_per_atom": -2.675, "structure_is_from": "the Materials Project"}, {"formula": "RhF3", "space_group": "R-3c", "share_of_atoms": 0.444, "formation_energy_eV_per_atom": -1.827, "structure_is_from": "the Materials Project"}], "energy_above_that_mixture_meV_per_atom": 16}, "notes_on_the_results": {"notes": ["Through its 6 F, Ni shares corners with 2 Ni (Ni–F–Ni 135°) and 4 Rh. Through its 6 F, Rh shares corners with 4 Ni and 2 Rh (Rh–F–Rh 130°). That count leaves out K.", "Occupations of the d shells' natural orbitals, out of 1 for each spin, with U = 2.4 eV on Ni: Ni, majority 1.00 × 3, 0.99 × 2 and minority 1.00 × 2, 0.99, 0.12, 0.10.", "The band gap is direct, at Γ."]}, "run_times": {"relaxation_and_ground_state": ["The learned potential PET-OMat, first guess at the structure, which DFT may not use (18 atoms): 10 s on 4 vCPUs (Intel Xeon).", "r²SCAN+U single point, 7 runs: from 13 s (18 atoms, 3×3×3 k-mesh, spin-polarised, light settings) to 69 s (36 atoms, 16 k-points, spin-polarised, light settings) on 4 vCPUs (Intel Xeon), summing to 3.1 min.", "r²SCAN+U single point, 7 runs (spin-polarised): from 14 s (36 atoms, 16 k-points, light settings) to 70 s (72 atoms, 8 k-points, light settings) on 16 vCPUs (Intel Xeon), summing to 4.3 min.", "r²SCAN+U relaxation (18 atoms, 48 k-points, spin-polarised, 5 steps): 12 s on 16 vCPUs (Intel Xeon).", "r²SCAN+U single point with band energies, 2 runs (18 atoms, 5×5×5 k-mesh, spin-polarised): 21 s (bands at 21 k-points) and 27 s (bands at 88 k-points) on 16 vCPUs (Intel Xeon).", "Together these used 98 vCPU-minutes."]}}